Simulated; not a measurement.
{"formula": "Sr5Ga2N4", "space_group": "Cmce", "property": "lattice thermal conductivity", "of": {"temperature_K": 300}, "method": {"name": "the phonons' Boltzmann equation with three-phonon, four-phonon and isotope scattering but none by electrons or spins, and wave-like tunnelling between branches, on forces from r²SCAN", "program": "The DFT code, phono3py 4.13 and FourPhonon 1.3, with our own scripts for the force constants", "known_error": "In our test on six metals, against the lattice's part in published calculations that have the electrons' scattering, three came within 15% and three were about 2 to 4 times too high, and four carbides and nitrides that we checked for their high values were 4 to 9 times too high."}, "notes": ["The crystal is taken as perfectly ordered, and any mixing of its elements on one kind of site, as in a solid solution, would usually lower the conductivity, and greatly if their masses differ widely.", "The conductivity is a mean over directions, for the perfect lattice as it is at 0 K, whether or not that survives to this temperature.", "The force constants were fitted to the forces in 64 randomly displaced supercells, without the long-range forces of Born charges, which need a gap.", "The forces are those of the ferromagnetic state that was calculated, at 0 K. Heat that the spins carry is left out, and so is their scattering of phonons. That scattering would lower the lattice's part, above all where the spins are disordered.", "In r²SCAN the crystal has no gap, or one of under 0.1 eV. Heat that electrons carry, which is most of a good metal's, is left out, and so is their scattering of phonons. In our test, InAs, InSb and black phosphorus, whose calculated gaps are under 0.1 eV, came within 13% of their measured conductivities. Cu, TiC and θ-TaN came within 15% of the lattice's part in published calculations that have that scattering, but W was 4 times as high. Al was about 2 to 3.5 times as high as published even without it. TiN, HfN, TaC and NbC, which were checked for their high values, were 4 to 9 times as high as published lattice parts.", "The strongest bonds set the cubic forces' share, which says little of a loosely held atom.", "The carriers' medians are weighted by the heat that each mode carries, and that of the free path needn't be the product of the other two. These medians follow whichever modes still carry the heat, so more scattering can raise them.", "Branches are counted from the lowest at each wavevector.", "The phonons' mesh has 270 wavevectors, and a listed mode's share of the heat is that of all its equivalent wavevectors together. The modes nearest Γ also stand for the longer waves that the mesh misses, so their shares, and those of the lowest frequencies, depend on the mesh.", "Tunnelling between branches is in the conductivity, and is left out of the shares of the heat and of the medians.", "An element's sites are numbered in the order in which the structure lists them.", "The heat capacity and the diffusivity too are the vibrations' alone.", "The supercells' electrons are smeared by 0.2 eV, which weakens any anomaly that comes from the Fermi surface.", "Wavevectors q are in the reciprocal axes of the conventional cell.", "The remaining notes are on the crystal's structure and ground state.", "r²SCAN can give a metal moments that are too large, or that the real one lacks, and can choose the wrong order."], "caution": "The crystal's structure or ground state is in some doubt; see the notes after the results.", "values": {"conductivity_W_per_m_K": 2.6, "conductivity_by_axis_W_per_m_K": {"a": 2.9, "b": 3.1, "c": 1.8}, "isotopically_pure_conductivity_W_per_m_K": 2.6, "conductivity_in_100_nm_grains_W_per_m_K": 1.8, "conductivity_by_axis_within_one_100_nm_grain_W_per_m_K": {"a": 2.1, "b": 2.1, "c": 1.2}, "frequency_below_which_heat_is_carried_in_100_nm_grains_cm-1": {"50%": 54, "90%": 168}, "percent_of_heat_by_the_lowest_three_branches_in_100_nm_grains": 46, "lattice_thermal_diffusivity_mm2_per_s": 1.5, "isochoric_heat_capacity_MJ_per_m3_K": 1.75, "heat_carriers": {"median_free_path_nm": 36, "median_speed_km_per_s": 2.4, "median_lifetime_ps": 13, "percent_of_heat_capacity_that_carries_half_the_heat": 0.67}, "frequency_below_which_heat_is_carried_cm-1": {"50%": 43, "90%": 129}, "percent_of_heat_by_frequency_cm-1": {"0 to 50": 59, "50 to 100": 26, "100 to 150": 8, "150 to 200": 2, "200 to 250": 0, "250 to 300": 3, "over 300": 3}, "percent_of_heat_by_branch": {"1": 25, "2": 20, "3": 13, "4": 7, "5": 8, "6": 2, "7 to 66": 24}, "modes_that_carry_the_most_heat": [{"branch": 1, "at": "q = (0, 1/5, 0)", "equivalent_wavevectors": 2, "frequency_cm-1": 15, "speed_km_per_s": 2.7, "lifetime_ps": 140, "percent_of_heat": 4.0}, {"branch": 2, "at": "q = (1/9, 0, 0)", "equivalent_wavevectors": 2, "frequency_cm-1": 18, "speed_km_per_s": 2.6, "lifetime_ps": 100, "percent_of_heat": 3.7}, {"branch": 3, "at": "q = (0, 1/5, 0)", "equivalent_wavevectors": 2, "frequency_cm-1": 29, "speed_km_per_s": 4.9, "lifetime_ps": 38, "percent_of_heat": 3.6}, {"branch": 3, "at": "q = (1/9, 1/5, 0)", "equivalent_wavevectors": 4, "frequency_cm-1": 43, "speed_km_per_s": 4.5, "lifetime_ps": 18, "percent_of_heat": 3.1}, {"branch": 1, "at": "q = (0, 1/5, 1/3)", "equivalent_wavevectors": 4, "frequency_cm-1": 23, "speed_km_per_s": 2.4, "lifetime_ps": 54, "percent_of_heat": 2.9}, {"branch": 1, "at": "q = (1/9, 0, 0)", "equivalent_wavevectors": 2, "frequency_cm-1": 17, "speed_km_per_s": 2.3, "lifetime_ps": 94, "percent_of_heat": 2.7}, {"branch": 1, "at": "q = (0, 0, 1/3)", "equivalent_wavevectors": 2, "frequency_cm-1": 17, "speed_km_per_s": 2.2, "lifetime_ps": 89, "percent_of_heat": 2.5}, {"branch": 5, "at": "q = (1/9, 1/5, 1/3)", "equivalent_wavevectors": 8, "frequency_cm-1": 51, "speed_km_per_s": 3.7, "lifetime_ps": 11, "percent_of_heat": 2.5}], "heat_capacity_weighted_anharmonic_linewidth_percent_of_frequency": 2.1, "cubic_forces_at_classical_thermal_displacements_percent_of_harmonic": 21, "four_phonon_percent_of_heat_carrying_phonons_scattering": 9, "tunnelling_percent_of_conductivity": 8}, "structure": {"cell": {"a": 5.242, "b": 11.607, "c": 15.233}, "sites": [["Sr", "4a", 0, 0, 0], ["Sr", "8f", 0, 0.1091, 0.3263], ["Sr", "8f", 0, 0.2271, 0.5838], ["Ga", "8f", 0, 0.0943, 0.8131], ["N", "8f", 0, 0.0712, 0.1588], ["N", "8f", 0, 0.1942, 0.9158]], "relaxed_in": "r²SCAN", "starting_structure": "a guess, made by putting other elements into another crystal's structure, and relaxing or resizing it with learned potentials"}, "ground_state": {"method": "r²SCAN", "program": "dft", "energy_above_hull_meV_per_atom": 29, "magnetic_order": "ferromagnetic", "kind_of_order_is_decided_in_this_method": false}, "notes_on_the_results": {"notes": ["The conductivity would be 10% higher without four-phonon scattering, and unchanged in the relaxation-time approximation.", "Our own correction for the longest sound waves, which phono3py's mesh samples poorly, gives 15% of the conductivity.", "The grains' walls are taken to scatter every phonon. The conductivity in grains includes 0.20 W/(m K) of tunnelling, which was calculated again with the walls' scattering added to the modes' widths. The values by axis within one grain include tunnelling.", "Tunnelling isn't calculated again for the mean values without four-phonon scattering and with one isotope of each element, but is held at 0.20 W/(m K).", "By the fitted force constants, the lowest optical mode at Γ is 37 cm⁻¹, moving the atoms mostly along a, with 47% of its kinetic energy on Ga and 45% on Sr (31% on Sr3); and the lowest mode of the waves that double the cell, at q = (0, 0, 1/2), is 24 cm⁻¹, moving the atoms mostly along a, with 62% of its kinetic energy on Sr (29% on Sr3 and 22% on Sr2) and 30% on Ga. Under 40 cm⁻¹ the fit can be off by tens of cm⁻¹, and can hide a weak instability. A mode can be low because its atoms are heavy, so these shares needn't show which atom is held most loosely.", "A separate calculation of its harmonic spectrum, by frozen waves, found no imaginary mode at its own wavevectors.", "The remaining notes are on the crystal's structure and ground state.", "The magnetic order is undecided, since a rougher run with opposed spins, which are slight within the atomic spheres, ended near or below parallel spins and wasn't followed up."]}, "run_times": {"this_property": ["Drawing of randomly displaced supercells: 2 s on 4 vCPUs (Intel Xeon).", "r²SCAN single point, 68 runs (spin-polarised): from 58 s (66 atoms, 18 k-points) to 7.6 min (110 atoms, 36 k-points) on 16 vCPUs (AMD EPYC), summing to 2.9 h.", "phono3py and FourPhonon, phonon Boltzmann transport with three-phonon scattering and randomly sampled four-phonon processes, after a fit of force constants to given forces (22 atoms, 270 three-phonon q-points): 4.8 min on 16 vCPUs (AMD EPYC).", "Together these used 47 vCPU-hours."]}}